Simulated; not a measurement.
{"formula": "Ca2Pd4GeP3", "space_group": "P-4m2", "property": "Bader charges", "method": {"name": "r²SCAN, with Bader's analysis of the density", "program": "our DFT code", "known_error": "In our tests on over 100 crystals, our DFT code's and VASP's mean charges of an element differed by 0.01 e in the median, and by about 0.3 e at most, in perchlorates, where our DFT code's match a calculation with all the electrons."}, "notes": ["Sites are numbered by element in the order of the structure's list, and are given only where an element's atoms differ by 0.05 e or more.", "A Bader charge is not an oxidation state: in a salt it's usually smaller, and in an alloy it also counts how the atoms share the space.", "Our own script averages the atoms' charges, and gives any maximum of the density on a bond between two like atoms of a non-metal or metalloid to those atoms.", "Electrons between the atoms, as in an electride, count as an atom's unless the density has a maximum there."], "structure": {"cell": {"a": 4.157, "c": 10.125}, "sites": [["Ca", "2g", 0, 0.5, 0.2444], ["Pd", "1a", 0, 0, 0], ["Pd", "1b", 0.5, 0.5, 0], ["Pd", "2g", 0, 0.5, 0.6362], ["Ge", "1c", 0.5, 0.5, 0.5], ["P", "1d", 0, 0, 0.5], ["P", "2g", 0, 0.5, 0.8675]], "relaxed_in": "r²SCAN", "starting_structure": "a calculated one from the Alexandria database"}, "values": {"mean_charges_e": {"Ca": 1.44, "Pd": -0.4, "Ge": 0.21, "P": -0.5}, "charges_of_unlike_sites_e": {"Pd1": -0.23, "Pd2": -0.23, "Pd3": -0.57, "P1": -0.45, "P2": -0.52}, "mean_basin_volumes_Å3": {"Ca": 13.3, "Pd": 18.8, "Ge": 16.9, "P": 18.7}}, "ground_state": {"method": "r²SCAN", "program": "our DFT code", "energy_above_hull_meV_per_atom": 96, "magnetic_order": "none"}, "run_times": {"this_property": ["Our DFT code, r²SCAN single point with Bader charges (10 atoms, 486 k-points): 29 s on 4 vCPUs (AMD EPYC)."]}}